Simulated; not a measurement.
{"formula": "CsFeF4", "space_group": "P4/nmm", "property": "relaxed structure and formation energy", "method": {"name": "r²SCAN+U (U = 2.5 eV on Fe)", "program": "dft", "known_error": "On oxides and halides with a U in our tests, it missed measured formation enthalpies by 0.03 eV per atom and volumes by 1% on average. Its competing phases and elements may have used any of our builds. Put on one zero, their energies agreed within 0.13 meV per atom in nine of ten, but about one magnetic run in fifty ended in another state."}, "notes": ["A learned potential took the relaxation's first steps, and DFT finished it. No distortion of lower symmetry was looked for, except any that an order of spins or orbitals brings, so the crystal may be unstable against one.", "The hull is built from a list of measured and predicted phases of these elements, in the same method. Most of those were relaxed by a learned potential and then loosely by DFT, which in a few left the potential's cell as it was.", "The energies of the metals with a U, and of O₂, F₂ and Cl₂, each have a shift that is fitted to measured formation enthalpies.", "In our tests on fluorides of Cr and Co, the method favoured the metal's higher valence by about 0.2 eV per metal atom, which bears on the energy above the hull.", "A label such as Cs1 counts that element's sites, in the structure's order.", "The formation energy is relative to bcc Cs, Fe's fitted energy and F₂'s fitted energy.", "Its gap is called direct or indirect in the zone of the magnetic cell, which is twice as large as the crystal's primitive cell and folds its bands.", "In our tests on five chlorides and bromides, the gap in r²SCAN with a U was up to 1.5 eV too narrow. We have tested no fluoride, whose gap may be several eV too narrow.", "r²SCAN+U can choose the wrong magnetic order, or give one to a crystal that really has none."], "values": {"formation_energy_eV_per_atom": -2.847, "energy_above_hull_meV_per_atom": 0, "band_gap_eV": 3.57, "gap_is_direct": false, "least_direct_gap_eV": 3.58, "density_g_per_cm3": 4.4, "volume_Å3_per_atom": 16.65, "magnetic_order": "antiferromagnetic", "kind_of_order_is_decided_in_this_method": true, "net_moment_μB_per_formula_unit": 0.0, "dimensions_of_bonding": 3, "is_polar": false, "nearest_neighbours_Å": {"Fe–F": 1.88, "Cs–F": 3.03}, "neighbours": {"Cs1": "12 F (8 at 3.12 and 4 at 3.55 Å) [4 more F at 4.04 Å]", "Cs2": "12 F (4 at 3.03, 4 at 3.25 and 4 at 3.29 Å)", "Fe": "6 F (2 at 1.88 and 4 at 1.98 Å) [FeF₆ octahedron]", "F1": "2 Fe at 1.98 Å (164° apart) and 2 Cs at 3.29 and 3.55 Å", "F2": "1 Fe at 1.88 Å and 4 Cs (1 at 3.03, 2 at 3.12 and 1 at 3.25 Å)"}, "shortest_distances_of_other_pairs_Å": {"Fe–Fe": 3.91, "Cs–Cs": 3.93}, "lowest_mixture_of_other_formulas": [{"formula": "Cs3Fe2F9", "space_group": "P6_3/mmc", "share_of_atoms": 0.778, "formation_energy_eV_per_atom": -2.887, "structure_is_from": "the Materials Project"}, {"formula": "FeF3", "space_group": "R-3c", "share_of_atoms": 0.222, "formation_energy_eV_per_atom": -2.638, "structure_is_from": "the Materials Project"}], "energy_above_that_mixture_meV_per_atom": -16}, "structure": {"origin_choice": 2, "cell": {"a": 7.827, "c": 6.523}, "sites": [["Cs", "2a", 0.75, 0.25, 0], ["Cs", "2c", 0.25, 0.25, 0.0533], ["Fe", "4e", 0, 0, 0.5], ["F", "8i", 0.25, 0.5024, 0.4567], ["F", "8j", 0.0274, 0.0274, 0.7842]], "relaxed_in": "r²SCAN+U (U = 2.5 eV on Fe)", "before_relaxation": {"source": "a calculated one from the Materials Project", "space_group": "P4/nmm", "origin_choice": 2, "cell": {"a": 7.817, "c": 6.484}, "sites": [["Cs", "2a", 0.75, 0.25, 0], ["Cs", "2c", 0.25, 0.25, 0.0558], ["Fe", "4e", 0, 0, 0.5], ["F", "8i", 0.25, 0.5033, 0.4507], ["F", "8j", 0.0303, 0.0303, 0.7845]]}}, "measured": ["The measured magnetic order is antiferromagnetic (Eibschütz et al., Solid State Communications, 1972).", "A real order can be non-collinear, or repeat over a longer distance than any of the few arrangements that are calculated."], "notes_on_the_results": {"notes": ["Through its 6 F, Fe shares corners with 4 Fe (Fe–F–Fe 164°). That count leaves out Cs.", "Another structure of this formula, one built by analogy with a form of RbFeF₄, in space group Pmma, lies 1 meV per atom above the crystal, which counts as a tie, and has nearly the same volume.", "The relaxed crystal is itself among the listed phases, one from the Materials Project, and the Materials Project or the COD lists a sample in its space group.", "Occupations of the d shells' natural orbitals, out of 1 for each spin, with U = 2.5 eV on Fe: Fe, majority 0.99 × 5 and minority 0.23, 0.18, 0.09 × 2, 0.06."]}, "run_times": {"relaxation_and_ground_state": ["r²SCAN+U single point, 9 runs (24 atoms): from 15 s (24 k-points, light settings) to 25 s (24 k-points, spin-polarised, light settings) on 4 vCPUs (AMD EPYC), summing to 3.2 min.", "r²SCAN+U single point, 13 runs (spin-polarised): from 13 s (48 atoms, 18 k-points, light settings) to 20 s (48 atoms, 16 k-points, light settings) on 16 vCPUs (AMD EPYC), summing to 3.5 min.", "r²SCAN+U relaxation, 2 runs (spin-polarised, 6 steps): 15 s (24 atoms, 24 k-points) and 45 s (48 atoms, 18 k-points) on 16 vCPUs (AMD EPYC).", "r²SCAN+U single point with band energies, 2 runs (48 atoms, 75 k-points, spin-polarised): 36 s (bands at 16 k-points) and 40 s (bands at 6 k-points) on 16 vCPUs (AMD EPYC).", "Together these used 1.8 vCPU-hours."]}}